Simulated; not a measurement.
{"formula": "Ba8PdPt3", "space_group": "R-3m", "property": "one free layer's structure and bands, and the energy to peel it off the crystal", "method": {"name": "r²SCAN+rVV10", "program": "dft", "known_error": "Layers with moments or a Hubbard U are all but untested against measurement, and in our tests of r²SCAN+rVV10 on others its exfoliation energies lay within the wide scatter of measurements for three crystals and 35% under the one measurement for a fourth, and of gapless layers only graphene has been compared, whose work function it put 0.3 eV too low."}, "notes": ["The layer's values leave out spin–orbit coupling.", "r²SCAN can give a metal moments that the real one lacks, so the layer's may be false, and so may the bands that it has with them.", "The layer was relaxed with about 14 Å of vacuum between its images, keeping its symmetry, and wasn't tested for distortions or unstable vibrations. Its cell is converged to about 0.3% by its stress, with any steps made between relaxations in fixed cells.", "The space group and the ground state are the bulk crystal's, as are the sizes of the errors in the later notes, though their warnings about the method hold for the layer too."], "caution": "Some of these results are doubtful; see the notes after them.", "structure": {"free_layer": {"layer_group_in_its_standard_setting": "p-3m1", "cell": {"a": 9.119, "b": 9.119, "gamma": 120.0}, "columns": ["element", "x", "y", "height_Å"], "atoms": [["Ba", 0.6667, 0.3333, -1.654], ["Ba", 0.1689, 0.3377, -1.649], ["Ba", 0.1689, 0.8311, -1.649], ["Ba", 0.6623, 0.8311, -1.649], ["Ba", 0.3377, 0.1689, 1.649], ["Ba", 0.8311, 0.1689, 1.649], ["Ba", 0.8311, 0.6623, 1.649], ["Ba", 0.3333, 0.6667, 1.654], ["Pd", 0.0, 0.0, 0.0], ["Pt", 0.0, 0.5, 0.0], ["Pt", 0.5, 0.0, 0.0], ["Pt", 0.5, 0.5, 0.0]], "relaxed_in": "r²SCAN+rVV10"}, "bulk_crystal": {"cell": {"a": 9.119, "c": 22.232}, "sites": [["Ba", "6c", 0, 0, 0.2577], ["Ba", "18h", 0.1649, 0.8351, 0.5911], ["Pd", "3a", 0, 0, 0], ["Pt", "9e", 0.5, 0, 0]], "relaxed_in": "r²SCAN+rVV10", "starting_structure": "a calculated one from the Alexandria database"}}, "values": {"exfoliation_energy_meV_per_Å2": 32.3, "exfoliation_energy_meV_per_atom": 194, "layer_band_gap_eV": 0.0, "layer_states_at_fermi_level_per_eV_per_atom": 0.9, "layer_work_function_eV": 2.52, "layer_magnetic_order": "ferromagnetic", "layer_net_moment_μB_per_formula_unit": 0.79, "layer_thickness_between_outermost_nuclei_Å": 3.31, "layer_strain_when_freed_percent": 0.0, "layer_spacing_in_the_crystal_Å": 7.41, "shortest_contact_between_layers_Å": 4.82}, "ground_state": {"method": "r²SCAN+rVV10", "program": "dft", "energy_above_hull_meV_per_atom": 1, "magnetic_order": "none"}, "notes_on_the_results": {"notes": ["Those differ slightly, which adds to the error of any difference between the runs, and can by itself fail a check.", "Unlike the crystal, the free layer has moments, from a start with parallel spins, which alone was tried.", "The shortest contact between the crystal's layers is Ba–Ba, which may be partly a chemical bond, unlike those in the van der Waals crystals of our tests."]}, "run_times": {"this_property": ["r²SCAN+rVV10 single point, 8 runs (12 atoms, 324 k-points): 14 to 46 s each on 16 vCPUs (AMD EPYC), summing to 4.0 min.", "r²SCAN+rVV10 single point (12 atoms, 36 k-points, cell with vacuum): 85 s on 4 vCPUs (AMD EPYC).", "r²SCAN+rVV10 single point, 3 runs (12 atoms, 36 k-points, spin-polarised, cell with vacuum): 70 to 98 s each on 16 vCPUs (AMD EPYC), summing to 4.4 min.", "r²SCAN+rVV10 relaxation in a fixed cell, 2 runs (12 atoms, 36 k-points, spin-polarised, cell with vacuum, 4 steps): 2.6 to 3.1 min each on 16 vCPUs (AMD EPYC).", "r²SCAN+rVV10 single point with band energies (12 atoms, 36 k-points, bands at 51 k-points, spin-polarised, cell with vacuum): 2.3 min on 16 vCPUs (Intel Xeon).", "Together these used 4.5 vCPU-hours."]}}